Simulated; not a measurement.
{"formula": "Y2S3", "space_group": "P2_1/m", "property": "Bader charges", "method": {"name": "r²SCAN, with Bader's analysis of the density", "program": "our DFT code", "known_error": "In our tests on over 100 crystals, our DFT code's and VASP's mean charges of an element differed by 0.01 e in the median, and by about 0.3 e at most, in perchlorates, where our DFT code's match a calculation with all the electrons."}, "notes": ["Sites are numbered by element in the order of the structure's list, and are given only where an element's atoms differ by 0.05 e or more.", "A Bader charge is not an oxidation state: in a salt it's usually smaller, and in an alloy it also counts how the atoms share the space.", "Our own script averages the atoms' charges, and gives any maximum of the density on a bond between two like atoms of a non-metal or metalloid to those atoms.", "The remaining notes are on the crystal's structure and ground state.", "A real form can lie above another if it is made at high pressure or temperature. DFT can also misrank two forms, as r²SCAN puts rutile above anatase, and hcp Co above bcc.", "The gap in r²SCAN is typically 20 to 30% too narrow, by our tests."], "caution": "The crystal's structure or ground state is in some doubt; see the notes after the results.", "structure": {"cell": {"a": 10.201, "b": 4.033, "c": 17.646, "beta": 98.63}, "sites": [["Y", "2e", 0.013, 0.25, 0.101], ["Y", "2e", 0.3112, 0.25, 0.4798], ["Y", "2e", 0.3126, 0.25, 0.7796], ["Y", "2e", 0.3757, 0.25, 0.0699], ["Y", "2e", 0.6702, 0.25, 0.7185], ["Y", "2e", 0.9513, 0.25, 0.3852], ["S", "2e", 0.1323, 0.25, 0.9687], ["S", "2e", 0.1816, 0.25, 0.3184], ["S", "2e", 0.2306, 0.25, 0.6273], ["S", "2e", 0.4484, 0.25, 0.9248], ["S", "2e", 0.4928, 0.25, 0.2319], ["S", "2e", 0.5491, 0.25, 0.5757], ["S", "2e", 0.7897, 0.25, 0.8687], ["S", "2e", 0.8619, 0.25, 0.2177], ["S", "2e", 0.8844, 0.25, 0.5327]], "relaxed_in": "r²SCAN", "starting_structure": "a measured one from the Crystallography Open Database"}, "values": {"mean_charges_e": {"Y": 2.05, "S": -1.36}, "charges_of_unlike_sites_e": {"S1": -1.34, "S2": -1.35, "S3": -1.35, "S4": -1.33, "S5": -1.41, "S6": -1.33, "S7": -1.42, "S8": -1.38, "S9": -1.37}, "mean_basin_volumes_Å3": {"Y": 14.6, "S": 30.1}}, "ground_state": {"method": "r²SCAN", "program": "our DFT code", "energy_above_hull_meV_per_atom": 9, "magnetic_order": "none"}, "notes_on_the_results": {"notes": ["The remaining notes are on the crystal's structure and ground state.", "The crystal lies 9 meV per atom above another structure of this formula, one built by analogy with a form of Tm₂S₃, in space group Ia-3."]}, "run_times": {"this_property": ["Our DFT code, r²SCAN single point with Bader charges (30 atoms, 60 k-points): 14 s on 16 vCPUs (AMD EPYC)."]}}